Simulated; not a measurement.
{"formula": "Y5Si4", "space_group": "P2_1/c", "property": "plasma frequency and Fermi velocity", "method": {"name": "r²SCAN", "program": "The DFT code and BoltzTraP2 26.3.1", "known_error": "In our tests on 28 metals, its plasma frequencies missed the measured ones by 13% in the median and were mostly too high, most of all in the magnets Fe and FeSn, at 1.7 and 2.6 times the measured."}, "notes": ["BoltzTraP2 interpolated the bands from 1040 irreducible k-points. The sums over the Fermi surface are at 300 K, without spin–orbit coupling. The plasma frequency is Drude's, unscreened. All electrons are taken to have one mean free path λ, which isn't calculated. Correlations that make electrons heavier are left out.", "These are the figures of the magnetic order that is given, and can change much with that order.", "The remaining notes are on the crystal's structure and ground state.", "A crystal with this formula and space group has been made, but this one began from another, predicted structure, and needn't have the same arrangement of atoms."], "caution": "The crystal's structure or ground state is in some doubt; see the notes after the results.", "values": {"plasma_frequency_eV": 1.82, "rms_fermi_velocity_1e5_m_per_s": 2.3, "resistivity_times_mean_free_path_1e-16_ohm_m2": 36.8, "lowest_plasma_frequency_eV": 1.47, "highest_plasma_frequency_eV": 2.07, "resistivity_times_mean_free_path_along_best_axis_1e-16_ohm_m2": 29.8, "resistivity_times_mean_free_path_along_worst_axis_1e-16_ohm_m2": 51.1, "spin_polarisation_of_current_percent": 48}, "structure": {"cell": {"a": 7.628, "b": 7.688, "c": 7.472, "beta": 105.73}, "sites": [["Y", "2a", 0, 0, 0], ["Y", "4e", 0.2583, 0.181, 0.7451], ["Y", "4e", 0.2974, 0.6819, 0.9083], ["Si", "4e", 0.0094, 0.6199, 0.1225], ["Si", "4e", 0.4169, 0.026, 0.1166]], "relaxed_in": "r²SCAN", "starting_structure": "a calculated one from the Open Quantum Materials Database"}, "ground_state": {"method": "r²SCAN", "program": "dft", "energy_above_hull_meV_per_atom": 18, "magnetic_order": "ferromagnetic", "kind_of_order_is_decided_in_this_method": false}, "notes_on_the_results": {"notes": ["The plasma frequency is 2.07 eV at 11° from c, 1.86 along b and 1.47 at 11° from the normal to the bc plane, with a root mean square of 1.82.", "The resistivity times λ is 29.8 × 10⁻¹⁶ Ω m² at 12° from c, 35.2 along b and 51.1 at 12° from the normal to the bc plane, with a harmonic mean of 36.8.", "The mean plasma frequency is 1.56 eV for the majority spin and 0.93 eV for the minority spin, which add in squares. In these sums the two spins have 0.35 and 0.21 states per eV and atom, with root-mean-square velocities of 2.50 and 1.90 × 10⁵ m/s. With one relaxation time, the current's spin polarisation is 48%, in favour of the majority spin.", "The remaining notes are on the crystal's structure and ground state.", "Another structure of this formula, one from the Materials Project in space group P2_1/c too but with its atoms arranged differently, lies 6 meV per atom below the crystal.", "The magnetic order is undecided, since a rougher run with opposed spins, which are slight within the atomic spheres, ended near or below parallel spins and wasn't followed up. DFT often gives a metal weak moments that the real one lacks, so this one's may not be real."]}, "run_times": {"this_property": ["r²SCAN single point with band energies, 8 runs (18 atoms, 240 k-points, spin-polarised): from 56 s (bands at 62 k-points) to 2.6 min (bands at 520 k-points) on 16 vCPUs (AMD EPYC), summing to 16 min.", "BoltzTraP2, band interpolation and Boltzmann transport, 4 runs (18 atoms, 18 bands): from 5 s (62 irreducible k-points) to 11 s (1,040 irreducible k-points) on 4 vCPUs (AMD EPYC), summing to 27 s.", "Together these used 4.3 vCPU-hours."]}}